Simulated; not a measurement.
{"formula": "Sr2CaRh3O8", "space_group": "R3m", "property": "magnetic ground state among collinear orders", "method": {"name": "r²SCAN", "program": "dft", "known_error": "On insulators without a U in our tests, it told rightly whether a magnet has a net moment or is an antiferromagnet in 124 of 135, missed measured ordered moments by 0.4 μB on average, and gave an order to 9 of 22 that really have none. Its competing phases and elements may have used any of our builds. Put on one zero, their energies agreed within 0.13 meV per atom in nine of ten, but about one magnetic run in fifty ended in another state."}, "notes": ["The moments are spins alone, and a site's is that within a sphere whose radius is about 0.4 of its atom's shortest bond.", "A label such as O3 counts that element's sites, in the structure's order."], "caution": "Some of these results are doubtful; see the notes after them.", "values": {"magnetic_order": "antiferromagnetic", "kind_of_order_is_decided_in_this_method": true, "net_moment_μB_per_formula_unit": 0.0, "site_moments_μB": {"Rh": [0.17, -0.17], "O3": [0.06, -0.06], "O4": [0.04, -0.04]}, "list_of_orders": [{"order": "the ground state's order (spins opposed in none of the Rh–Rh pairs at 3.23 Å and all at 5.76 Å)", "energy_meV_per_magnetic_atom": -1.2}, {"order": "parallel spins", "energy_meV_per_magnetic_atom": 0}, {"order": "spins opposed in 2/3 of the Rh–Rh pairs at 3.23 Å and 1/3 at 5.76 Å (0.2 μB on only 2/3 of the Rh)", "energy_meV_per_magnetic_atom": 3.9}, {"order": "spins opposed in 2/3 of the Rh–Rh pairs at 3.23 Å and 2/3 at 5.76 Å (0.2 μB on only 2/3 of the Rh)", "energy_meV_per_magnetic_atom": 4.7}]}, "structure": {"cell": {"a": 6.434, "c": 16.354}, "sites": [["Sr", "3a", 0, 0, 0], ["Sr", "3a", 0, 0, 0.3805], ["Ca", "3a", 0, 0, 0.6154], ["Rh", "9b", 0.1674, 0.8326, 0.8345], ["O", "3a", 0, 0, 0.2294], ["O", "3a", 0, 0, 0.7698], ["O", "9b", 0.1477, 0.8523, 0.1075], ["O", "9b", 0.1806, 0.8194, 0.5628]], "relaxed_in": "r²SCAN", "starting_structure": "a calculated one from the Alexandria database"}, "ground_state": {"method": "r²SCAN", "program": "dft", "energy_above_hull_meV_per_atom": 128}, "notes_on_the_results": {"notes": ["By their coarse meshes of k-points, the list's energies can be several meV off.", "Spins are parallel out to 5.57 Å, and opposed in all of the Rh–Rh pairs at 5.76 Å and in none at 6.43 Å. The spins form alternating (001) layers, 5.5 Å apart.", "This is the lowest state found from seven collinear starts. The list's distances and energies, per Rh, are from rougher runs with fewer k-points, on the structure relaxed from parallel spins. With the full k-points, and relaxed only where that promised a gain, this state lies 1.0 meV per Rh below parallel spins. Relaxing this order promised next to no gain, so its structure is the one to which the parallel start relaxed. The list leaves out the state without moments, which lies at +11.3.", "In r²SCAN, a gap as narrow as this crystal's is often half the real one, or less."]}}